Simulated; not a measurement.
{"formula": "CaB5O7F3", "space_group": "Cmc2_1", "property": "shifts of the vibrations at Γ with pressure", "method": {"name": "harmonic modes at Γ, from force constants by perturbation theory in r²SCAN, in cells with 2% less and more volume, with the shape and atoms relaxed", "program": "The DFT code, with our own scripts for the modes and their slopes", "known_error": "In our tests on 14 insulators without moments, half of 62 measured slopes, all under 10 cm⁻¹ per GPa, were met within 0.4, and nine in ten within 1.1."}, "notes": ["A Grüneisen parameter is −d ln ν/d ln V, and a slope is that times the frequency over the bulk modulus, both at zero pressure and 0 K.", "Under 50 cm⁻¹ neither a Grüneisen parameter nor a slope counts as a value, since a small error in the forces can change them much.", "In our tests, two codes' Grüneisen parameters differed by up to 0.15 for lines above 170 cm⁻¹, and mostly by up to 0.4 for those from 90 to 150, and none under 90 was compared. For a line near 90 cm⁻¹ that pressure softens fast, they were −5.9 and −4.4.", "Polar modes are taken at their transverse frequencies.", "The remaining notes are on the crystal's structure and ground state.", "The gap in r²SCAN is typically 20 to 30% too narrow, by our tests."], "caution": "Some of these results are doubtful; see the notes after them.", "structure": {"cell": {"a": 9.895, "b": 8.38, "c": 7.947}, "sites": [["Ca", "4a", 0, 0.2393, 0], ["B", "4a", 0, 0.1726, 0.3772], ["B", "8b", 0.1338, 0.3618, 0.5769], ["B", "8b", 0.2362, 0.2328, 0.3245], ["O", "4a", 0, 0.3119, 0.4978], ["O", "8b", 0.1158, 0.1748, 0.2691], ["O", "8b", 0.1441, 0.2936, 0.7436], ["O", "8b", 0.2449, 0.3172, 0.4703], ["F", "4a", 0, 0.0317, 0.4782], ["F", "8b", 0.1304, 0.4685, 0.0884]], "relaxed_in": "r²SCAN", "starting_structure": "a calculated one from the Open Quantum Materials Database"}, "values": {"highest_mode_slope_cm-1_per_GPa": 2.2, "highest_mode_gruneisen_parameter": 0.07, "least_gruneisen_parameter_of_modes_from_50_cm-1": null, "modes": [{"frequency_cm-1": 14, "symmetry": "A2", "allowed_in": "Raman", "gruneisen_parameter": null, "slope_cm-1_per_GPa": null, "kinetic_energy_and_motion": "F 53%, O 38%"}, {"frequency_cm-1": 106, "symmetry": "A1", "allowed_in": "Raman and infrared", "gruneisen_parameter": null, "slope_cm-1_per_GPa": null, "kinetic_energy_and_motion": "F 35%, O 33%, Ca 22%"}, {"frequency_cm-1": 106, "symmetry": "B1", "allowed_in": "Raman and infrared", "gruneisen_parameter": null, "slope_cm-1_per_GPa": null, "kinetic_energy_and_motion": "F 49%, O 42%"}, {"frequency_cm-1": 118, "symmetry": "B1", "allowed_in": "Raman and infrared", "gruneisen_parameter": 1.4, "slope_cm-1_per_GPa": 3.7, "kinetic_energy_and_motion": "O 53%, F 35%"}, {"frequency_cm-1": 127, "symmetry": "B2", "allowed_in": "Raman and infrared", "gruneisen_parameter": null, "slope_cm-1_per_GPa": null, "kinetic_energy_and_motion": "F 50%, O 36%"}, {"frequency_cm-1": 128, "symmetry": "A2", "allowed_in": "Raman", "gruneisen_parameter": 1.0, "slope_cm-1_per_GPa": 2.8, "kinetic_energy_and_motion": "F 59%, O 35%"}, {"frequency_cm-1": 133, "symmetry": "A1", "allowed_in": "Raman and infrared", "gruneisen_parameter": 1.1, "slope_cm-1_per_GPa": 3.1, "kinetic_energy_and_motion": "F 47%, O 38%"}, {"frequency_cm-1": 143, "symmetry": "B2", "allowed_in": "Raman and infrared", "gruneisen_parameter": 0.9, "slope_cm-1_per_GPa": 2.8, "kinetic_energy_and_motion": "F 47%, O 41%"}, {"frequency_cm-1": 150, "symmetry": "A2", "allowed_in": "Raman", "gruneisen_parameter": 1.0, "slope_cm-1_per_GPa": 3.2, "kinetic_energy_and_motion": "O 33%, Ca 32%, F 24%"}, {"frequency_cm-1": 158, "symmetry": "B1", "allowed_in": "Raman and infrared", "gruneisen_parameter": 1.4, "slope_cm-1_per_GPa": 4.8, "kinetic_energy_and_motion": "F 55%, O 43%"}, {"frequency_cm-1": 183, "symmetry": "A1", "allowed_in": "Raman and infrared", "gruneisen_parameter": 1.57, "slope_cm-1_per_GPa": 6.3, "kinetic_energy_and_motion": "O 60%, F 22%"}, {"frequency_cm-1": 189, "symmetry": "B2", "allowed_in": "Raman and infrared", "gruneisen_parameter": 0.94, "slope_cm-1_per_GPa": 3.9, "kinetic_energy_and_motion": "Ca 70%"}, {"frequency_cm-1": 190, "symmetry": "B1", "allowed_in": "Raman and infrared", "gruneisen_parameter": 2.05, "slope_cm-1_per_GPa": 8.5, "kinetic_energy_and_motion": "Ca 78%"}, {"frequency_cm-1": 191, "symmetry": "A1", "allowed_in": "Raman and infrared", "gruneisen_parameter": 1.14, "slope_cm-1_per_GPa": 4.8, "kinetic_energy_and_motion": "Ca 81%"}, {"frequency_cm-1": 194, "symmetry": "A2", "allowed_in": "Raman", "gruneisen_parameter": 1.57, "slope_cm-1_per_GPa": 6.6, "kinetic_energy_and_motion": "Ca 52%, O 33%"}, {"frequency_cm-1": 210, "symmetry": "A2", "allowed_in": "Raman", "gruneisen_parameter": 0.87, "slope_cm-1_per_GPa": 4.0, "kinetic_energy_and_motion": "F 50%, O 32%"}, {"frequency_cm-1": 214, "symmetry": "B2", "allowed_in": "Raman and infrared", "gruneisen_parameter": 1.54, "slope_cm-1_per_GPa": 7.2, "kinetic_energy_and_motion": "Ca 71%, O 18%"}, {"frequency_cm-1": 223, "symmetry": "A1", "allowed_in": "Raman and infrared", "gruneisen_parameter": 1.77, "slope_cm-1_per_GPa": 8.6, "kinetic_energy_and_motion": "Ca 62%, O 24%"}, {"frequency_cm-1": 234, "symmetry": "B2", "allowed_in": "Raman and infrared", "gruneisen_parameter": 1.16, "slope_cm-1_per_GPa": 5.9, "kinetic_energy_and_motion": "F 41%, O 36%, Ca 18%"}, {"frequency_cm-1": 241, "symmetry": "A2", "allowed_in": "Raman", "gruneisen_parameter": 1.1, "slope_cm-1_per_GPa": 5.8, "kinetic_energy_and_motion": "O 69%, B 18%"}, {"frequency_cm-1": 241, "symmetry": "A1", "allowed_in": "Raman and infrared", "gruneisen_parameter": 1.5, "slope_cm-1_per_GPa": 7.9, "kinetic_energy_and_motion": "F 49%, O 43%"}, {"frequency_cm-1": 281, "symmetry": "B1", "allowed_in": "Raman and infrared", "gruneisen_parameter": 0.45, "slope_cm-1_per_GPa": 2.8, "kinetic_energy_and_motion": "F 63%, O 26%"}, {"frequency_cm-1": 286, "symmetry": "A2", "allowed_in": "Raman", "gruneisen_parameter": 0.55, "slope_cm-1_per_GPa": 3.5, "kinetic_energy_and_motion": "O 48%, F 38%"}, {"frequency_cm-1": 294, "symmetry": "B2", "allowed_in": "Raman and infrared", "gruneisen_parameter": 0.07, "slope_cm-1_per_GPa": 0.5, "kinetic_energy_and_motion": "O 49%, F 40%"}, {"frequency_cm-1": 308, "symmetry": "B1", "allowed_in": "Raman and infrared", "gruneisen_parameter": -0.5, "slope_cm-1_per_GPa": -3.4, "kinetic_energy_and_motion": "O 57%, F 34%"}, {"frequency_cm-1": 317, "symmetry": "A1", "allowed_in": "Raman and infrared", "gruneisen_parameter": 0.85, "slope_cm-1_per_GPa": 5.9, "kinetic_energy_and_motion": "F 59%, O 31%"}, {"frequency_cm-1": 325, "symmetry": "A2", "allowed_in": "Raman", "gruneisen_parameter": 0.41, "slope_cm-1_per_GPa": 2.9, "kinetic_energy_and_motion": "O 62%, F 26%"}, {"frequency_cm-1": 325, "symmetry": "B2", "allowed_in": "Raman and infrared", "gruneisen_parameter": 0.47, "slope_cm-1_per_GPa": 3.3, "kinetic_energy_and_motion": "F 63%, O 27%"}, {"frequency_cm-1": 329, "symmetry": "A1", "allowed_in": "Raman and infrared", "gruneisen_parameter": 0.29, "slope_cm-1_per_GPa": 2.1, "kinetic_energy_and_motion": "F 49%, O 40%"}, {"frequency_cm-1": 341, "symmetry": "B1", "allowed_in": "Raman and infrared", "gruneisen_parameter": 0.28, "slope_cm-1_per_GPa": 2.0, "kinetic_energy_and_motion": "O 67%, F 25%"}, {"frequency_cm-1": 344, "symmetry": "B2", "allowed_in": "Raman and infrared", "gruneisen_parameter": 0.8, "slope_cm-1_per_GPa": 6.0, "kinetic_energy_and_motion": "O 67%, F 19%"}, {"frequency_cm-1": 391, "symmetry": "A1", "allowed_in": "Raman and infrared", "gruneisen_parameter": 0.31, "slope_cm-1_per_GPa": 2.6, "kinetic_energy_and_motion": "O 75%"}, {"frequency_cm-1": 403, "symmetry": "B2", "allowed_in": "Raman and infrared", "gruneisen_parameter": 0.23, "slope_cm-1_per_GPa": 2.0, "kinetic_energy_and_motion": "O 62%, B 20%, F 18%"}, {"frequency_cm-1": 415, "symmetry": "B1", "allowed_in": "Raman and infrared", "gruneisen_parameter": 0.17, "slope_cm-1_per_GPa": 1.6, "kinetic_energy_and_motion": "O 57%, B 27%, F 16%"}, {"frequency_cm-1": 425, "symmetry": "A2", "allowed_in": "Raman", "gruneisen_parameter": 0.13, "slope_cm-1_per_GPa": 1.2, "kinetic_energy_and_motion": "O 60%, B 21%, F 19%"}, {"frequency_cm-1": 440, "symmetry": "B2", "allowed_in": "Raman and infrared", "gruneisen_parameter": 0.36, "slope_cm-1_per_GPa": 3.5, "kinetic_energy_and_motion": "O 71%, B 15%"}, {"frequency_cm-1": 455, "symmetry": "A2", "allowed_in": "Raman", "gruneisen_parameter": 0.14, "slope_cm-1_per_GPa": 1.4, "kinetic_energy_and_motion": "O 53%, F 24%, B 23%"}, {"frequency_cm-1": 473, "symmetry": "A1", "allowed_in": "Raman and infrared", "gruneisen_parameter": 0.32, "slope_cm-1_per_GPa": 3.3, "kinetic_energy_and_motion": "O 65%, F 20%"}, {"frequency_cm-1": 492, "symmetry": "A1", "allowed_in": "Raman and infrared", "gruneisen_parameter": 0.39, "slope_cm-1_per_GPa": 4.2, "kinetic_energy_and_motion": "O 59%, F 31%"}, {"frequency_cm-1": 501, "symmetry": "B1", "allowed_in": "Raman and infrared", "gruneisen_parameter": 0.34, "slope_cm-1_per_GPa": 3.7, "kinetic_energy_and_motion": "O 51%, F 37%"}, {"frequency_cm-1": 519, "symmetry": "B2", "allowed_in": "Raman and infrared", "gruneisen_parameter": 0.25, "slope_cm-1_per_GPa": 2.8, "kinetic_energy_and_motion": "O 54%, F 28%, B 17%"}, {"frequency_cm-1": 527, "symmetry": "A2", "allowed_in": "Raman", "gruneisen_parameter": 0.11, "slope_cm-1_per_GPa": 1.3, "kinetic_energy_and_motion": "F 50%, O 38%"}, {"frequency_cm-1": 536, "symmetry": "B1", "allowed_in": "Raman and infrared", "gruneisen_parameter": 0.11, "slope_cm-1_per_GPa": 1.3, "kinetic_energy_and_motion": "O 55%, B 30%"}, {"frequency_cm-1": 557, "symmetry": "A2", "allowed_in": "Raman", "gruneisen_parameter": 0.22, "slope_cm-1_per_GPa": 2.7, "kinetic_energy_and_motion": "O 64%, B 24%"}, {"frequency_cm-1": 565, "symmetry": "A1", "allowed_in": "Raman and infrared", "gruneisen_parameter": 0.28, "slope_cm-1_per_GPa": 3.5, "kinetic_energy_and_motion": "F 44%, O 34%, B 21%"}, {"frequency_cm-1": 569, "symmetry": "B2", "allowed_in": "Raman and infrared", "gruneisen_parameter": 0.32, "slope_cm-1_per_GPa": 4.0, "kinetic_energy_and_motion": "F 45%, O 42%"}, {"frequency_cm-1": 589, "symmetry": "B2", "allowed_in": "Raman and infrared", "gruneisen_parameter": 0.2, "slope_cm-1_per_GPa": 2.5, "kinetic_energy_and_motion": "O 50%, B 38%"}, {"frequency_cm-1": 596, "symmetry": "A1", "allowed_in": "Raman and infrared", "gruneisen_parameter": 0.49, "slope_cm-1_per_GPa": 6.3, "kinetic_energy_and_motion": "O 61%, F 28%"}, {"frequency_cm-1": 601, "symmetry": "B1", "allowed_in": "Raman and infrared", "gruneisen_parameter": 0.23, "slope_cm-1_per_GPa": 3.0, "kinetic_energy_and_motion": "O 67%, B 26%"}, {"frequency_cm-1": 616, "symmetry": "A1", "allowed_in": "Raman and infrared", "gruneisen_parameter": -0.05, "slope_cm-1_per_GPa": -0.7, "kinetic_energy_and_motion": "O 58%, B 34%"}, {"frequency_cm-1": 644, "symmetry": "B2", "allowed_in": "Raman and infrared", "gruneisen_parameter": 0.23, "slope_cm-1_per_GPa": 3.2, "kinetic_energy_and_motion": "O 68%, F 18%"}, {"frequency_cm-1": 667, "symmetry": "A1", "allowed_in": "Raman and infrared", "gruneisen_parameter": -0.1, "slope_cm-1_per_GPa": -1.4, "kinetic_energy_and_motion": "B 67%, O 30%"}, {"frequency_cm-1": 671, "symmetry": "A2", "allowed_in": "Raman", "gruneisen_parameter": -0.15, "slope_cm-1_per_GPa": -2.2, "kinetic_energy_and_motion": "B 60%, O 38%"}, {"frequency_cm-1": 673, "symmetry": "B2", "allowed_in": "Raman and infrared", "gruneisen_parameter": 0.04, "slope_cm-1_per_GPa": 0.6, "kinetic_energy_and_motion": "B 65%, O 35%"}, {"frequency_cm-1": 683, "symmetry": "B1", "allowed_in": "Raman and infrared", "gruneisen_parameter": 0.07, "slope_cm-1_per_GPa": 1.0, "kinetic_energy_and_motion": "B 49%, O 47%"}, {"frequency_cm-1": 698, "symmetry": "B1", "allowed_in": "Raman and infrared", "gruneisen_parameter": -0.04, "slope_cm-1_per_GPa": -0.6, "kinetic_energy_and_motion": "O 45%, B 44%"}, {"frequency_cm-1": 703, "symmetry": "B2", "allowed_in": "Raman and infrared", "gruneisen_parameter": 0.27, "slope_cm-1_per_GPa": 4.2, "kinetic_energy_and_motion": "O 54%, B 34%"}, {"frequency_cm-1": 733, "symmetry": "A2", "allowed_in": "Raman", "gruneisen_parameter": 0.17, "slope_cm-1_per_GPa": 2.6, "kinetic_energy_and_motion": "O 65%, B 30%"}, {"frequency_cm-1": 738, "symmetry": "A1", "allowed_in": "Raman and infrared", "gruneisen_parameter": 0.24, "slope_cm-1_per_GPa": 3.9, "kinetic_energy_and_motion": "O 53%, B 39%"}, {"frequency_cm-1": 803, "symmetry": "A2", "allowed_in": "Raman", "gruneisen_parameter": 0.13, "slope_cm-1_per_GPa": 2.3, "kinetic_energy_and_motion": "O 73%, B 26%"}, {"frequency_cm-1": 806, "symmetry": "B1", "allowed_in": "Raman and infrared", "gruneisen_parameter": 0.43, "slope_cm-1_per_GPa": 7.5, "kinetic_energy_and_motion": "B 61%, O 28%; stretches B–O"}, {"frequency_cm-1": 811, "symmetry": "B2", "allowed_in": "Raman and infrared", "gruneisen_parameter": 0.19, "slope_cm-1_per_GPa": 3.4, "kinetic_energy_and_motion": "O 55%, F 23%, B 21%"}, {"frequency_cm-1": 820, "symmetry": "B1", "allowed_in": "Raman and infrared", "gruneisen_parameter": 0.37, "slope_cm-1_per_GPa": 6.6, "kinetic_energy_and_motion": "O 92%; stretches B–O"}, {"frequency_cm-1": 823, "symmetry": "A2", "allowed_in": "Raman", "gruneisen_parameter": 0.6, "slope_cm-1_per_GPa": 10.7, "kinetic_energy_and_motion": "B 49%, O 49%; stretches B–O"}, {"frequency_cm-1": 838, "symmetry": "A1", "allowed_in": "Raman and infrared", "gruneisen_parameter": 0.2, "slope_cm-1_per_GPa": 3.7, "kinetic_energy_and_motion": "O 70%, B 16%; stretches B–O"}, {"frequency_cm-1": 850, "symmetry": "B2", "allowed_in": "Raman and infrared", "gruneisen_parameter": 0.28, "slope_cm-1_per_GPa": 5.1, "kinetic_energy_and_motion": "B 49%, O 45%; stretches B–O"}, {"frequency_cm-1": 859, "symmetry": "A1", "allowed_in": "Raman and infrared", "gruneisen_parameter": 0.35, "slope_cm-1_per_GPa": 6.5, "kinetic_energy_and_motion": "B 47%, O 41%"}, {"frequency_cm-1": 884, "symmetry": "B1", "allowed_in": "Raman and infrared", "gruneisen_parameter": 0.17, "slope_cm-1_per_GPa": 3.3, "kinetic_energy_and_motion": "O 60%, B 39%"}, {"frequency_cm-1": 952, "symmetry": "A2", "allowed_in": "Raman", "gruneisen_parameter": 0.29, "slope_cm-1_per_GPa": 6.0, "kinetic_energy_and_motion": "B 53%, O 33%; stretches B–F"}, {"frequency_cm-1": 955, "symmetry": "A1", "allowed_in": "Raman and infrared", "gruneisen_parameter": 0.2, "slope_cm-1_per_GPa": 4.1, "kinetic_energy_and_motion": "B 62%, O 26%; stretches B–F"}, {"frequency_cm-1": 966, "symmetry": "B2", "allowed_in": "Raman and infrared", "gruneisen_parameter": 0.29, "slope_cm-1_per_GPa": 6.1, "kinetic_energy_and_motion": "O 47%, B 46%"}, {"frequency_cm-1": 988, "symmetry": "B1", "allowed_in": "Raman and infrared", "gruneisen_parameter": 0.34, "slope_cm-1_per_GPa": 7.4, "kinetic_energy_and_motion": "B 76%, O 17%; stretches B–F and B–O"}, {"frequency_cm-1": 1004, "symmetry": "A1", "allowed_in": "Raman and infrared", "gruneisen_parameter": 0.25, "slope_cm-1_per_GPa": 5.5, "kinetic_energy_and_motion": "B 60%, O 37%; stretches B–O"}, {"frequency_cm-1": 1016, "symmetry": "B2", "allowed_in": "Raman and infrared", "gruneisen_parameter": 0.39, "slope_cm-1_per_GPa": 8.6, "kinetic_energy_and_motion": "B 74%, O 17%; stretches B–F"}, {"frequency_cm-1": 1017, "symmetry": "A2", "allowed_in": "Raman", "gruneisen_parameter": 0.22, "slope_cm-1_per_GPa": 5.0, "kinetic_energy_and_motion": "B 70%, O 29%; stretches B–O"}, {"frequency_cm-1": 1025, "symmetry": "A1", "allowed_in": "Raman and infrared", "gruneisen_parameter": 0.23, "slope_cm-1_per_GPa": 5.1, "kinetic_energy_and_motion": "B 69%, O 29%; stretches B–O"}, {"frequency_cm-1": 1064, "symmetry": "B2", "allowed_in": "Raman and infrared", "gruneisen_parameter": 0.18, "slope_cm-1_per_GPa": 4.1, "kinetic_energy_and_motion": "B 56%, O 43%; stretches B–O"}, {"frequency_cm-1": 1072, "symmetry": "A2", "allowed_in": "Raman", "gruneisen_parameter": 0.22, "slope_cm-1_per_GPa": 5.2, "kinetic_energy_and_motion": "O 58%, B 42%; stretches B–O"}, {"frequency_cm-1": 1075, "symmetry": "A1", "allowed_in": "Raman and infrared", "gruneisen_parameter": 0.23, "slope_cm-1_per_GPa": 5.4, "kinetic_energy_and_motion": "B 70%, O 28%; stretches B–O"}, {"frequency_cm-1": 1095, "symmetry": "B2", "allowed_in": "Raman and infrared", "gruneisen_parameter": 0.22, "slope_cm-1_per_GPa": 5.4, "kinetic_energy_and_motion": "B 78%, O 22%; stretches B–O"}, {"frequency_cm-1": 1097, "symmetry": "B1", "allowed_in": "Raman and infrared", "gruneisen_parameter": 0.3, "slope_cm-1_per_GPa": 7.2, "kinetic_energy_and_motion": "B 60%, O 40%; stretches B–O"}, {"frequency_cm-1": 1194, "symmetry": "A1", "allowed_in": "Raman and infrared", "gruneisen_parameter": 0.16, "slope_cm-1_per_GPa": 4.2, "kinetic_energy_and_motion": "O 59%, B 40%; stretches B–O"}, {"frequency_cm-1": 1223, "symmetry": "A2", "allowed_in": "Raman", "gruneisen_parameter": 0.22, "slope_cm-1_per_GPa": 5.9, "kinetic_energy_and_motion": "B 56%, O 43%; stretches B–O"}, {"frequency_cm-1": 1229, "symmetry": "B1", "allowed_in": "Raman and infrared", "gruneisen_parameter": 0.1, "slope_cm-1_per_GPa": 2.7, "kinetic_energy_and_motion": "B 51%, O 49%; stretches B–O"}, {"frequency_cm-1": 1236, "symmetry": "B2", "allowed_in": "Raman and infrared", "gruneisen_parameter": 0.15, "slope_cm-1_per_GPa": 4.0, "kinetic_energy_and_motion": "B 51%, O 49%; stretches B–O"}, {"frequency_cm-1": 1353, "symmetry": "A2", "allowed_in": "Raman", "gruneisen_parameter": 0.16, "slope_cm-1_per_GPa": 4.6, "kinetic_energy_and_motion": "B 74%, O 26%; stretches B–O"}, {"frequency_cm-1": 1362, "symmetry": "A1", "allowed_in": "Raman and infrared", "gruneisen_parameter": 0.12, "slope_cm-1_per_GPa": 3.6, "kinetic_energy_and_motion": "B 75%, O 25%; stretches B–O"}, {"frequency_cm-1": 1389, "symmetry": "B1", "allowed_in": "Raman and infrared", "gruneisen_parameter": 0.2, "slope_cm-1_per_GPa": 6.2, "kinetic_energy_and_motion": "B 78%, O 22%; stretches B–O"}, {"frequency_cm-1": 1397, "symmetry": "A2", "allowed_in": "Raman", "gruneisen_parameter": 0.16, "slope_cm-1_per_GPa": 5.0, "kinetic_energy_and_motion": "B 77%, O 22%; stretches B–O"}, {"frequency_cm-1": 1425, "symmetry": "B1", "allowed_in": "Raman and infrared", "gruneisen_parameter": 0.14, "slope_cm-1_per_GPa": 4.5, "kinetic_energy_and_motion": "B 70%, O 29%; stretches B–O"}, {"frequency_cm-1": 1447, "symmetry": "A1", "allowed_in": "Raman and infrared", "gruneisen_parameter": 0.14, "slope_cm-1_per_GPa": 4.5, "kinetic_energy_and_motion": "B 68%, O 32%; stretches B–O"}, {"frequency_cm-1": 1457, "symmetry": "B2", "allowed_in": "Raman and infrared", "gruneisen_parameter": 0.15, "slope_cm-1_per_GPa": 4.7, "kinetic_energy_and_motion": "B 69%, O 30%; stretches B–O"}, {"frequency_cm-1": 1467, "symmetry": "B2", "allowed_in": "Raman and infrared", "gruneisen_parameter": 0.07, "slope_cm-1_per_GPa": 2.2, "kinetic_energy_and_motion": "B 68%, O 31%; stretches B–O"}], "bulk_modulus_GPa": 46, "percent_change_of_axes_for_1_percent_of_volume": {"a": 0.18, "b": 0.34, "c": 0.48}}, "ground_state": {"method": "r²SCAN", "program": "dft", "energy_above_hull_meV_per_atom": 0, "magnetic_order": "none"}, "notes_on_the_results": {"notes": ["The lines at 14, 106, 106 and 127 cm⁻¹ move too unevenly on the two sides to have a single slope. Squeezing and stretching give Grüneisen parameters of 24.60 and −34.72 at 14 cm⁻¹; 4.25 and 2.44 at 106 cm⁻¹; 1.96 and 0.38 at 106 cm⁻¹; 2.96 and 0.38 at 127 cm⁻¹. Any other figure for such a line is the mean of the two sides', and counts as no value.", "The lowest frequency is too near zero to tell whether the crystal would distort, since for such a vibration a real one under 20 cm⁻¹ can't be told from an imaginary one.", "In its harmonic spectrum, by frozen waves, a mode at Γ or on the zone's boundary is too soft, beside the calculation's noise, to be sure of its frequency or that it's real."]}, "run_times": {"this_property": ["r²SCAN relaxation in a fixed cell, 8 runs (32 atoms, 128 k-points): from 24 s (3 steps) to 38 s (6 steps) on 16 vCPUs (AMD EPYC), summing to 4.0 min.", "r²SCAN DFPT Γ-point phonons with their ground state, 3 runs (32 atoms, 32 k-points): 46 s to 1.8 min each on 16 vCPUs (Intel Xeon), summing to 3.5 min.", "Together these used 2.0 vCPU-hours."]}}